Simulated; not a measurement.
{"formula": "GdAsTe", "space_group": "Pnma", "property": "Mössbauer parameters", "of": {"nucleus": "155Gd"}, "method": {"name": "r²SCAN+rVV10", "program": "dft", "known_error": "In our tests its isomer shifts missed 17 measured ones by 0.02 mm/s on average, of a range of 0.7."}, "notes": ["The parameters are for atoms at rest. Velocities are for the γ ray of 86.5 keV. The coupling is eQVzz, for the ground level's tabulated quadrupole moment Q of +1270 mb (Stone, IAEA, INDC(NDS)-0833, 2021).", "The isomer shift is against a source in SmPd₃, from the density at the nucleus by a straight line that is fitted to the measured shifts of 17 sites. Thirteen of those sites are in closely related silicides, and none is in an oxide. In our tests on three metals, Vzz was 0.4 to 1.6 times the measured one.", "Spin–orbit coupling is left out, which can move the gradients at and beside Gd and Te. In our tests it moved some heavy elements' by next to nothing, and Bi's in Bi₂Se₃ by over half.", "The gradients are those of the magnetic state, whose order, uneven filling of the orbitals or slight distortion can give a site a gradient or an asymmetry that the structure's symmetry forbids.", "The remaining notes are on the crystal's structure and ground state.", "r²SCAN+rVV10 can choose the wrong magnetic order, or give one to a crystal that really has none."], "caution": "The crystal's structure or ground state is in some doubt; see the notes after the results.", "values": {"sites": {"Gd": {"isomer_shift_mm_per_s": 0.6, "quadrupole_coupling_mm_per_s": -0.55, "Vzz_1e21_V_per_m2": -1.26, "asymmetry": 0.31, "Vzz_axis": "towards a neighbouring As"}}}, "structure": {"cell": {"a": 7.58, "b": 4.061, "c": 9.965}, "sites": [["Gd", "4c", 0.2296, 0.25, 0.1582], ["As", "4c", 0.0948, 0.25, 0.4609], ["Te", "4c", 0.0862, 0.25, 0.8511]], "relaxed_in": "r²SCAN+rVV10", "starting_structure": "a measured one from the Crystallography Open Database"}, "ground_state": {"method": "r²SCAN+rVV10", "program": "dft", "energy_above_hull_meV_per_atom": 0, "magnetic_order": "antiferromagnetic"}, "notes_on_the_results": {"notes": ["No hyperfine field is given, since in our tests at Eu and Gd its contact part was 3 to 8 times the whole measured field.", "The remaining notes are on the crystal's structure and ground state.", "In r²SCAN+rVV10, a gap as narrow as this crystal's is often half the real one, or less."]}, "run_times": {"this_property": ["r²SCAN+rVV10 single point with electric field gradients (12 atoms, 120 k-points, spin-polarised): 56 s on 16 vCPUs (AMD EPYC)."]}}